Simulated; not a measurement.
{"material": "amorphous Ga₀.₇Ti₀.₃O₁.₆₅ on InGaAs₂", "family": "amorphous insulators on silicon, germanium and other cubic channels", "design": {"channel": "InGaAs2", "host": "Ga", "guest": "Ti", "share": 0.3, "nitrogen": 0}, "what": "one periodic stack of amorphous Ga₀.₇Ti₀.₃O₁.₆₅ and InGaAs₂(001), with two interfaces", "formula": "Ga66In24Ti18As40O111", "method": "A stack is periodic, with two abrupt interfaces on InGaAs₂(001), and has no native oxide, interlayer, hydrogen or fixed charge. Both of the channel's faces end in Ga and In. The insulator has just enough extra anions to take the electrons of the faces' cut bonds. The channel is an unstrained, ordered cell of eight atoms, and not a random alloy. The insulator was melted and quenched between the faces by the learned potential PET-MAD, with every mass set to 25 u, under restraints that keep the channel whole, its back bonds free of anions, the anions apart and the film unpolarised. Then r²SCAN relaxed it for up to about eight steps at one k-point, with the channel's inner planes held, and lined up the two sides by the potentials at their atoms. The insulator's edges are medians over 6 cells of the glass alone, which PET-MAD quenched and r²SCAN relaxed. They are from PBE0 with 1/ε∞ of exact exchange, in one snapshot of PET-MAD's zero-point and 300 K vibrations. The channel's edges are HSE06's at r²SCAN's lattice, with the valence edge raised as spin–orbit coupling raises r²SCAN's. The code is our DFT code, but for the channel's lattice and spin–orbit shift and the glass's ε∞, which are VASP's.", "check_against_measurements": {"summary": "This method failed its check, against internal photoemission from one group on 12 channels and photoemission from seven groups on silicon. Between channels, a change in the insulator's conduction edge over the channel's valence edge was 0.68 eV off (root mean square), where 0.5 was allowed and predicting no change gives 0.70. A change of insulator was 0.69 eV off for electrons, against 0.64, and 0.87 for holes, against 0.92. Without silica, both were about twice as far off as predicting no change. Against internal photoemission, the conduction edges of insulators other than silica lay 0.5 eV too low on silicon, on average, and 0.5 eV too high on germanium. Barriers for holes were 0.7 eV too high on average, and Al₂O₃'s and HfO₂'s on silicon 0.9 to 2.3 eV too high. Nine of the alloy channels weren't compared, SiGe among them. The channel's gap, which the barrier for electrons subtracts, is unchecked, as are the density, the permittivity and the bonds.", "properties": {}}, "caveats": ["The potential feels no long-range field, and it sets where the ions near the interface end up, and so the interface's dipole. Melting eight pairs again in r²SCAN moved their mean barriers by up to 0.7 eV, and the standard errors leave that out.", "A stack has a gap if r²SCAN gives it over 0.3 eV at its one k-point. The others are averaged in, and the mean is unsound if they are the majority.", "By our own rule, a cell is partly crystallised if its cations' strongest Bragg peak is over half a perfect crystal's. Glassy ones have 0.15 to 0.4 of it, and some lie between.", "The hybrid's gaps of these glasses can miss those of real films by about 2 eV either way. Silica's is 9.9 eV against a measured 8.9 (Afanas'ev and Stesmans, 2000)."], "this_stack": {"electron_barrier_ev": 1.53, "hole_barrier_ev": 3.174, "r2scan_gap_at_one_k_point_ev": 1.376}, "mean_of_all_stacks": {"electron_barrier_ev": 1.625, "hole_barrier_ev": 3.078, "percent_with_a_gap": 100.0}, "partly_crystallised": false, "strongest_bragg_peak_of_the_cations": 0.156, "mean_atom_of_the_channel_faces": {"bonds_to_insulator_anions": 2.188, "bonds_to_insulator_cations": 0.188, "bonds_along_the_face": 0.125, "share_with_under_four_bonds": 0.0}, "largest_force_left_ev_angstrom": 0.058, "quench_ps": 14.4, "structure_from_learned_potential": {"lattice_angstrom": [[11.782, 0.0, 0.0], [0.0, 11.782, 0.0], [0.0, 0.0, 32.549]], "sites_fractional": [["Ga", 0.9842, 0.0333, 0.4694], ["In", 0.2404, 0.2213, 0.4458], ["Ga", 0.9858, 0.4807, 0.4454], ["In", 0.2646, 0.7987, 0.4546], ["Ga", 0.5102, 0.9895, 0.4524], ["In", 0.7664, 0.2803, 0.4409], ["Ga", 0.5061, 0.5251, 0.4493], ["In", 0.7561, 0.7273, 0.4491], ["As", 0.1215, 0.3707, 0.4054], ["As", 0.3965, 0.1172, 0.4061], ["As", 0.1057, 0.892, 0.4108], ["As", 0.3799, 0.6457, 0.409], ["As", 0.6081, 0.3864, 0.404], ["As", 0.8905, 0.1267, 0.4084], ["As", 0.6249, 0.8681, 0.4078], ["As", 0.8948, 0.624, 0.4017], ["Ga", 0.0022, 0.2497, 0.3612], ["In", 0.2484, 0.9961, 0.3625], ["Ga", 0.0117, 0.7586, 0.3622], ["In", 0.2549, 0.5075, 0.3633], ["Ga", 0.501, 0.2516, 0.3611], ["In", 0.7534, 0.0018, 0.3632], ["Ga", 0.5019, 0.7537, 0.3619], ["In", 0.7512, 0.5024, 0.3598], ["As", 0.1151, 0.125, 0.3167], ["As", 0.385, 0.375, 0.3167], ["As", 0.1151, 0.625, 0.3167], ["As", 0.385, 0.875, 0.3167], ["As", 0.6151, 0.125, 0.3167], ["As", 0.885, 0.375, 0.3167], ["As", 0.6151, 0.625, 0.3167], ["As", 0.885, 0.875, 0.3167], ["Ga", 0.0, 0.0, 0.2715], ["In", 0.25, 0.25, 0.2715], ["Ga", 0.0, 0.5, 0.2715], ["In", 0.25, 0.75, 0.2715], ["Ga", 0.5, 0.0, 0.2715], ["In", 0.75, 0.25, 0.2715], ["Ga", 0.5, 0.5, 0.2715], ["In", 0.75, 0.75, 0.2715], ["As", 0.1151, 0.375, 0.2262], ["As", 0.385, 0.125, 0.2262], ["As", 0.1151, 0.875, 0.2262], ["As", 0.385, 0.625, 0.2262], ["As", 0.6151, 0.375, 0.2262], ["As", 0.885, 0.125, 0.2262], ["As", 0.6151, 0.875, 0.2262], ["As", 0.885, 0.625, 0.2262], ["Ga", 0.0, 0.25, 0.181], ["In", 0.25, 0.0, 0.181], ["Ga", 0.0, 0.75, 0.181], ["In", 0.25, 0.5, 0.181], ["Ga", 0.5, 0.25, 0.181], ["In", 0.75, 0.0, 0.181], ["Ga", 0.5, 0.75, 0.181], ["In", 0.75, 0.5, 0.181], ["As", 0.1151, 0.125, 0.1357], ["As", 0.385, 0.375, 0.1357], ["As", 0.1151, 0.625, 0.1357], ["As", 0.385, 0.875, 0.1357], ["As", 0.6151, 0.125, 0.1357], ["As", 0.885, 0.375, 0.1357], ["As", 0.6151, 0.625, 0.1357], ["As", 0.885, 0.875, 0.1357], ["Ga", 0.9989, 0.0015, 0.0894], ["In", 0.2443, 0.2546, 0.0913], ["Ga", 0.9994, 0.5059, 0.0893], ["In", 0.2439, 0.7508, 0.0889], ["Ga", 0.5077, 0.9986, 0.0893], ["In", 0.7517, 0.2442, 0.0905], ["Ga", 0.4956, 0.5032, 0.091], ["In", 0.7508, 0.7496, 0.0877], ["As", 0.1102, 0.3785, 0.045], ["As", 0.3861, 0.1303, 0.0492], ["As", 0.0958, 0.8663, 0.0439], ["As", 0.3788, 0.6203, 0.0431], ["As", 0.6081, 0.3703, 0.049], ["As", 0.8789, 0.1196, 0.0421], ["As", 0.6278, 0.8819, 0.0394], ["As", 0.8825, 0.6244, 0.0394], ["Ga", 0.9811, 0.2618, 0.0007], ["In", 0.2578, 0.9843, 0.0136], ["Ga", 0.9414, 0.7801, 0.9866], ["In", 0.2645, 0.4706, 0.9962], ["Ga", 0.4828, 0.2653, 0.0021], ["In", 0.7803, 0.9832, 0.9847], ["Ga", 0.4848, 0.7662, 0.003], ["In", 0.7533, 0.4718, 0.0024], ["Ga", 0.0367, 0.6946, 0.6583], ["Ti", 0.1168, 0.9891, 0.8415], ["Ga", 0.1043, 0.0296, 0.6216], ["O", 0.0344, 0.5664, 0.8003], ["O", 0.7372, 0.0796, 0.934], ["O", 0.3278, 0.614, 0.6123], ["O", 0.1039, 0.5337, 0.5701], ["Ga", 0.7852, 0.6732, 0.9173], ["Ga", 0.8793, 0.3384, 0.5251], ["O", 0.1241, 0.5559, 0.6618], ["O", 0.1363, 0.886, 0.752], ["O", 0.8697, 0.3528, 0.9737], ["O", 0.1515, 0.4918, 0.9447], ["Ga", 0.4993, 0.5856, 0.6702], ["Ti", 0.016, 0.4253, 0.8312], ["O", 0.2439, 0.66, 0.8118], ["Ti", 0.3195, 0.7658, 0.6364], ["O", 0.9519, 0.0752, 0.6168], ["O", 0.6517, 0.6031, 0.9006], ["O", 0.655, 0.8294, 0.6072], ["O", 0.8567, 0.1818, 0.8496], ["Ti", 0.5812, 0.9254, 0.8451], ["O", 0.8759, 0.9245, 0.8769], ["O", 0.6413, 0.3504, 0.5732], ["O", 0.038, 0.7484, 0.942], ["O", 0.7189, 0.3466, 0.7192], ["Ga", 0.254, 0.5618, 0.8581], ["O", 0.3228, 0.8491, 0.5901], ["O", 0.5159, 0.4858, 0.6285], ["Ga", 0.4053, 0.0551, 0.6104], ["O", 0.2522, 0.3913, 0.6382], ["O", 0.4807, 0.3632, 0.8826], ["O", 0.2663, 0.0303, 0.9503], ["O", 0.6364, 0.446, 0.9548], ["O", 0.9075, 0.7359, 0.633], ["Ti", 0.6528, 0.6418, 0.8393], ["O", 0.5046, 0.0118, 0.6545], ["O", 0.4764, 0.9807, 0.5678], ["Ti", 0.1065, 0.2027, 0.5251], ["O", 0.6226, 0.851, 0.7147], ["O", 0.1261, 0.106, 0.4754], ["Ga", 0.3878, 0.3425, 0.5181], ["O", 0.335, 0.8054, 0.9024], ["Ga", 0.3527, 0.2238, 0.7476], ["O", 0.7577, 0.4729, 0.6352], ["O", 0.8787, 0.257, 0.5785], ["Ti", 0.1556, 0.8097, 0.5669], ["Ga", 0.6375, 0.9382, 0.566], ["Ti", 0.9906, 0.5834, 0.5389], ["O", 0.0448, 0.2977, 0.8059], ["O", 0.5064, 0.7037, 0.9528], ["O", 0.0009, 0.3711, 0.8898], ["O", 0.2589, 0.0685, 0.6309], ["Ti", 0.6273, 0.1753, 0.5238], ["Ti", 0.4137, 0.8433, 0.5365], ["O", 0.8931, 0.555, 0.9269], ["Ga", 0.5622, 0.1386, 0.6816], ["Ga", 0.16, 0.1272, 0.9297], ["O", 0.7508, 0.2572, 0.5057], ["O", 0.3795, 0.5791, 0.889], ["O", 0.6854, 0.6732, 0.7855], ["O", 0.7946, 0.7657, 0.9612], ["Ti", 0.2042, 0.9517, 0.7093], ["O", 0.2493, 0.0498, 0.833], ["O", 0.0358, 0.5694, 0.4886], ["O", 0.3932, 0.4781, 0.7943], ["O", 0.1904, 0.5466, 0.7395], ["Ga", 0.0048, 0.8913, 0.9113], ["O", 0.4952, 0.2204, 0.7253], ["O", 0.4035, 0.4232, 0.5663], ["O", 0.8639, 0.4286, 0.8272], ["O", 0.9562, 0.4439, 0.7274], ["O", 0.7385, 0.3564, 0.8896], ["O", 0.2453, 0.2471, 0.9083], ["O", 0.2502, 0.1061, 0.7283], ["Ga", 0.083, 0.7058, 0.8273], ["O", 0.4442, 0.6973, 0.7585], ["Ti", 0.2409, 0.4644, 0.6937], ["O", 0.622, 0.5906, 0.5679], ["O", 0.5467, 0.7559, 0.854], ["O", 0.3894, 0.2424, 0.8024], ["Ga", 0.8149, 0.852, 0.6229], ["Ga", 0.1317, 0.2058, 0.7121], ["O", 0.1112, 0.9476, 0.5727], ["O", 0.3754, 0.3484, 0.9711], ["Ga", 0.2005, 0.5213, 0.6117], ["O", 0.6143, 0.6194, 0.4738], ["O", 0.2445, 0.3214, 0.7214], ["Ti", 0.6109, 0.4474, 0.9018], ["O", 0.6081, 0.0761, 0.4829], ["O", 0.3998, 0.2169, 0.6127], ["O", 0.9942, 0.1979, 0.7358], ["O", 0.0731, 0.2232, 0.9588], ["Ga", 0.6253, 0.6912, 0.5246], ["O", 0.0133, 0.7439, 0.5471], ["O", 0.9104, 0.8981, 0.4777], ["O", 0.1521, 0.7516, 0.623], ["O", 0.292, 0.844, 0.6837], ["Ti", 0.5936, 0.7128, 0.7434], ["O", 0.7473, 0.9488, 0.6601], ["Ga", 0.587, 0.868, 0.6577], ["Ga", 0.4577, 0.5674, 0.5794], ["Ga", 0.3914, 0.1085, 0.8335], ["O", 0.0101, 0.0363, 0.8072], ["O", 0.5959, 0.4986, 0.8382], ["Ga", 0.8653, 0.0881, 0.5675], ["O", 0.6988, 0.0841, 0.5655], ["O", 0.4766, 0.7402, 0.6519], ["O", 0.5216, 0.1951, 0.953], ["O", 0.6738, 0.1017, 0.7209], ["O", 0.2494, 0.7963, 0.5204], ["O", 0.5885, 0.8452, 0.524], ["Ga", 0.2402, 0.2361, 0.6216], ["Ti", 0.7226, 0.4748, 0.5825], ["O", 0.9468, 0.9332, 0.965], ["O", 0.6135, 0.6062, 0.7061], ["O", 0.816, 0.2401, 0.775], ["O", 0.8695, 0.2782, 0.6682], ["Ga", 0.3775, 0.9266, 0.9333], ["O", 0.9609, 0.1031, 0.5226], ["Ga", 0.4865, 0.3741, 0.8229], ["O", 0.0953, 0.8405, 0.8606], ["O", 0.8676, 0.4043, 0.4685], ["Ga", 0.5779, 0.089, 0.9147], ["O", 0.6197, 0.2907, 0.8063], ["O", 0.075, 0.0353, 0.8959], ["O", 0.1039, 0.2226, 0.6568], ["Ti", 0.332, 0.5945, 0.7686], ["O", 0.2554, 0.2611, 0.5088], ["O", 0.6035, 0.2541, 0.6462], ["Ga", 0.7662, 0.3078, 0.8318], ["Ga", 0.8404, 0.8333, 0.8304], ["O", 0.6518, 0.0624, 0.8633], ["Ga", 0.9501, 0.1743, 0.7978], ["Ga", 0.0479, 0.6005, 0.9249], ["Ga", 0.4022, 0.2644, 0.9185], ["O", 0.7044, 0.8923, 0.8147], ["O", 0.0065, 0.704, 0.7156], ["O", 0.8357, 0.9179, 0.5696], ["O", 0.4091, 0.4308, 0.4745], ["O", 0.9605, 0.7794, 0.7999], ["O", 0.1043, 0.6145, 0.8736], ["O", 0.4383, 0.1373, 0.8857], ["O", 0.3834, 0.8789, 0.9884], ["O", 0.4486, 0.6917, 0.5418], ["Ga", 0.7229, 0.3436, 0.6621], ["O", 0.4026, 0.9028, 0.4819], ["O", 0.4783, 0.9893, 0.8138], ["Ga", 0.9873, 0.8398, 0.7476], ["O", 0.8668, 0.9296, 0.7456], ["O", 0.788, 0.716, 0.5138], ["O", 0.0894, 0.9683, 0.6749], ["Ga", 0.8709, 0.3944, 0.9188], ["O", 0.4895, 0.229, 0.5304], ["Ga", 0.8903, 0.8311, 0.5265], ["Ga", 0.151, 0.3698, 0.9065], ["Ga", 0.5051, 0.3345, 0.6041], ["Ti", 0.4517, 0.7097, 0.9015], ["Ti", 0.8838, 0.3136, 0.7257], ["Ga", 0.0332, 0.5693, 0.7445], ["Ga", 0.6511, 0.2362, 0.7534], ["Ga", 0.9645, 0.2312, 0.6261], ["O", 0.1346, 0.2006, 0.5809], ["O", 0.0331, 0.3283, 0.5156], ["O", 0.3735, 0.5345, 0.7014], ["O", 0.1939, 0.4209, 0.8544], ["O", 0.8591, 0.4868, 0.5506], ["O", 0.7987, 0.7034, 0.8606], ["Ga", 0.8024, 0.0649, 0.8807], ["O", 0.523, 0.9396, 0.9115], ["Ga", 0.7469, 0.9616, 0.7161]]}, "structure_after_r2scan": {"lattice_angstrom": [[11.782, 0.0, 0.0], [0.0, 11.782, 0.0], [0.0, 0.0, 32.549]], "sites_fractional": [["Ga", 0.9865, 0.0365, 0.4717], ["In", 0.2421, 0.2251, 0.4486], ["Ga", 0.984, 0.4788, 0.4473], ["In", 0.2615, 0.7964, 0.4563], ["Ga", 0.5056, 0.9849, 0.4527], ["In", 0.7628, 0.2818, 0.4418], ["Ga", 0.5021, 0.5225, 0.4504], ["In", 0.7507, 0.722, 0.4497], ["As", 0.12, 0.3693, 0.4068], ["As", 0.3945, 0.1179, 0.4074], ["As", 0.1043, 0.8898, 0.4116], ["As", 0.3773, 0.6451, 0.41], ["As", 0.6048, 0.3861, 0.4044], ["As", 0.8894, 0.1279, 0.4102], ["As", 0.623, 0.8657, 0.4083], ["As", 0.8947, 0.6235, 0.403], ["Ga", 0.0013, 0.2489, 0.3619], ["In", 0.2477, 0.9955, 0.3633], ["Ga", 0.011, 0.7582, 0.3624], ["In", 0.2533, 0.506, 0.364], ["Ga", 0.4998, 0.2501, 0.3614], ["In", 0.7532, 0.0016, 0.3642], ["Ga", 0.5, 0.7519, 0.362], ["In", 0.7507, 0.5018, 0.3605], ["As", 0.1151, 0.125, 0.3167], ["As", 0.385, 0.375, 0.3167], ["As", 0.1151, 0.625, 0.3167], ["As", 0.385, 0.875, 0.3167], ["As", 0.6151, 0.125, 0.3167], ["As", 0.885, 0.375, 0.3167], ["As", 0.6151, 0.625, 0.3167], ["As", 0.885, 0.875, 0.3167], ["Ga", 0.0, 0.0, 0.2715], ["In", 0.25, 0.25, 0.2715], ["Ga", 0.0, 0.5, 0.2715], ["In", 0.25, 0.75, 0.2715], ["Ga", 0.5, 0.0, 0.2715], ["In", 0.75, 0.25, 0.2715], ["Ga", 0.5, 0.5, 0.2715], ["In", 0.75, 0.75, 0.2715], ["As", 0.1151, 0.375, 0.2262], ["As", 0.385, 0.125, 0.2262], ["As", 0.1151, 0.875, 0.2262], ["As", 0.385, 0.625, 0.2262], ["As", 0.6151, 0.375, 0.2262], ["As", 0.885, 0.125, 0.2262], ["As", 0.6151, 0.875, 0.2262], ["As", 0.885, 0.625, 0.2262], ["Ga", 0.0, 0.25, 0.181], ["In", 0.25, 0.0, 0.181], ["Ga", 0.0, 0.75, 0.181], ["In", 0.25, 0.5, 0.181], ["Ga", 0.5, 0.25, 0.181], ["In", 0.75, 0.0, 0.181], ["Ga", 0.5, 0.75, 0.181], ["In", 0.75, 0.5, 0.181], ["As", 0.1151, 0.125, 0.1357], ["As", 0.385, 0.375, 0.1357], ["As", 0.1151, 0.625, 0.1357], ["As", 0.385, 0.875, 0.1357], ["As", 0.6151, 0.125, 0.1357], ["As", 0.885, 0.375, 0.1357], ["As", 0.6151, 0.625, 0.1357], ["As", 0.885, 0.875, 0.1357], ["Ga", 0.9985, 0.0018, 0.0897], ["In", 0.2449, 0.2541, 0.0917], ["Ga", 0.9984, 0.5059, 0.0897], ["In", 0.2469, 0.7473, 0.0894], ["Ga", 0.5078, 0.9985, 0.0897], ["In", 0.7563, 0.2394, 0.0905], ["Ga", 0.4967, 0.5024, 0.0917], ["In", 0.7507, 0.7498, 0.088], ["As", 0.1104, 0.3782, 0.0455], ["As", 0.3884, 0.1316, 0.0496], ["As", 0.0981, 0.8653, 0.045], ["As", 0.3818, 0.6186, 0.0431], ["As", 0.6087, 0.3672, 0.051], ["As", 0.8814, 0.1158, 0.0404], ["As", 0.6278, 0.8836, 0.0399], ["As", 0.8851, 0.6261, 0.0397], ["Ga", 0.9828, 0.2634, 0.0005], ["In", 0.2594, 0.9847, 0.0152], ["Ga", 0.9527, 0.7874, 0.9894], ["In", 0.2649, 0.471, 0.9975], ["Ga", 0.485, 0.2673, 0.0029], ["In", 0.7816, 0.9729, 0.9836], ["Ga", 0.4858, 0.7663, 0.0041], ["In", 0.7532, 0.4711, 0.0054], ["Ga", 0.0373, 0.6924, 0.6613], ["Ti", 0.1179, 0.9908, 0.8426], ["Ga", 0.1033, 0.0172, 0.6261], ["O", 0.0351, 0.5672, 0.8021], ["O", 0.7388, 0.0795, 0.9353], ["O", 0.3295, 0.6159, 0.615], ["O", 0.1132, 0.5327, 0.5716], ["Ga", 0.7861, 0.6793, 0.9213], ["Ga", 0.8746, 0.3363, 0.5265], ["O", 0.127, 0.5559, 0.6644], ["O", 0.1381, 0.8808, 0.7568], ["O", 0.868, 0.3534, 0.9756], ["O", 0.1499, 0.4927, 0.9468], ["Ga", 0.5022, 0.5852, 0.6735], ["Ti", 0.0159, 0.4277, 0.8342], ["O", 0.2429, 0.6583, 0.8157], ["Ti", 0.3206, 0.7666, 0.6393], ["O", 0.9587, 0.0768, 0.6186], ["O", 0.6568, 0.6038, 0.9037], ["O", 0.654, 0.8303, 0.6091], ["O", 0.8558, 0.1852, 0.8507], ["Ti", 0.5821, 0.928, 0.8479], ["O", 0.8781, 0.9299, 0.8787], ["O", 0.6444, 0.3575, 0.5755], ["O", 0.0388, 0.7498, 0.943], ["O", 0.7264, 0.3433, 0.7182], ["Ga", 0.2474, 0.5601, 0.8625], ["O", 0.3236, 0.8462, 0.5924], ["O", 0.5188, 0.4876, 0.6311], ["Ga", 0.4056, 0.0576, 0.612], ["O", 0.2552, 0.3921, 0.6422], ["O", 0.4813, 0.3638, 0.8842], ["O", 0.2696, 0.0335, 0.9522], ["O", 0.6353, 0.4472, 0.9574], ["O", 0.9086, 0.7353, 0.6358], ["Ti", 0.6542, 0.6447, 0.8432], ["O", 0.5052, 0.0138, 0.656], ["O", 0.4737, 0.9816, 0.5691], ["Ti", 0.1031, 0.2093, 0.5277], ["O", 0.6192, 0.8539, 0.7181], ["O", 0.1261, 0.1126, 0.4777], ["Ga", 0.3881, 0.3431, 0.5211], ["O", 0.3342, 0.8138, 0.9026], ["Ga", 0.3587, 0.2232, 0.7501], ["O", 0.7628, 0.4746, 0.6369], ["O", 0.8767, 0.2545, 0.5793], ["Ti", 0.154, 0.8043, 0.5696], ["Ga", 0.6326, 0.9371, 0.5678], ["Ti", 0.9975, 0.5769, 0.5405], ["O", 0.0444, 0.3001, 0.8087], ["O", 0.5065, 0.7079, 0.953], ["O", 0.9947, 0.3752, 0.8922], ["O", 0.2543, 0.0702, 0.6264], ["Ti", 0.6257, 0.1698, 0.5246], ["Ti", 0.4105, 0.8421, 0.5383], ["O", 0.8899, 0.5584, 0.9305], ["Ga", 0.565, 0.1403, 0.6833], ["Ga", 0.1646, 0.1293, 0.9308], ["O", 0.7476, 0.2532, 0.5063], ["O", 0.3749, 0.5813, 0.8918], ["O", 0.6844, 0.6772, 0.789], ["O", 0.8006, 0.7788, 0.9635], ["Ti", 0.2083, 0.9481, 0.7149], ["O", 0.249, 0.0523, 0.8318], ["O", 0.0397, 0.5679, 0.4897], ["O", 0.3933, 0.4764, 0.7968], ["O", 0.1938, 0.5501, 0.742], ["Ga", 0.0082, 0.8942, 0.9126], ["O", 0.4992, 0.2239, 0.7263], ["O", 0.4066, 0.425, 0.5689], ["O", 0.8631, 0.4337, 0.8288], ["O", 0.966, 0.4409, 0.7275], ["O", 0.7362, 0.3592, 0.8913], ["O", 0.2473, 0.248, 0.9082], ["O", 0.2562, 0.1035, 0.7308], ["Ga", 0.0808, 0.7066, 0.8299], ["O", 0.4421, 0.6987, 0.762], ["Ti", 0.2445, 0.4632, 0.6972], ["O", 0.623, 0.595, 0.5702], ["O", 0.5472, 0.7577, 0.8568], ["O", 0.3958, 0.2409, 0.8047], ["Ga", 0.8142, 0.85, 0.6247], ["Ga", 0.1377, 0.205, 0.7158], ["O", 0.1084, 0.942, 0.5756], ["O", 0.3755, 0.3488, 0.9723], ["Ga", 0.2043, 0.5203, 0.6149], ["O", 0.6102, 0.6177, 0.4753], ["O", 0.249, 0.3213, 0.7256], ["Ti", 0.6095, 0.4499, 0.9046], ["O", 0.6008, 0.0739, 0.4837], ["O", 0.4004, 0.2192, 0.6161], ["O", 0.9991, 0.1972, 0.7384], ["O", 0.0764, 0.2349, 0.9566], ["Ga", 0.622, 0.692, 0.5257], ["O", 0.0123, 0.7375, 0.5495], ["O", 0.9184, 0.8996, 0.4809], ["O", 0.1533, 0.7525, 0.6268], ["O", 0.2968, 0.8475, 0.687], ["Ti", 0.5913, 0.7155, 0.7474], ["O", 0.7476, 0.9438, 0.6629], ["Ga", 0.5868, 0.8685, 0.6605], ["Ga", 0.46, 0.5694, 0.5825], ["Ga", 0.392, 0.1074, 0.8359], ["O", 0.0096, 0.0386, 0.8091], ["O", 0.5938, 0.5031, 0.8414], ["Ga", 0.8672, 0.0861, 0.57], ["O", 0.7, 0.0796, 0.5658], ["O", 0.478, 0.7399, 0.6547], ["O", 0.5244, 0.1984, 0.9538], ["O", 0.6764, 0.1021, 0.7224], ["O", 0.2475, 0.7949, 0.5229], ["O", 0.584, 0.8457, 0.5254], ["Ga", 0.2392, 0.2378, 0.6241], ["Ti", 0.7256, 0.4805, 0.5845], ["O", 0.9552, 0.9394, 0.9656], ["O", 0.6137, 0.609, 0.7103], ["O", 0.8191, 0.2426, 0.7753], ["O", 0.8817, 0.2803, 0.6671], ["Ga", 0.3816, 0.9299, 0.9353], ["O", 0.9638, 0.105, 0.5253], ["Ga", 0.4895, 0.3757, 0.8252], ["O", 0.0948, 0.842, 0.8621], ["O", 0.8622, 0.4059, 0.47], ["Ga", 0.5801, 0.092, 0.9165], ["O", 0.6238, 0.2977, 0.8067], ["O", 0.08, 0.0378, 0.8969], ["O", 0.1118, 0.2194, 0.6609], ["Ti", 0.3311, 0.5949, 0.7731], ["O", 0.2549, 0.2613, 0.5127], ["O", 0.6094, 0.2526, 0.6467], ["Ga", 0.7674, 0.3128, 0.8338], ["Ga", 0.8403, 0.8369, 0.8334], ["O", 0.6519, 0.0674, 0.8644], ["Ga", 0.9505, 0.1771, 0.7997], ["Ga", 0.0451, 0.6001, 0.9279], ["Ga", 0.4023, 0.2655, 0.9199], ["O", 0.7047, 0.8952, 0.8167], ["O", 0.008, 0.7033, 0.7183], ["O", 0.842, 0.9161, 0.5724], ["O", 0.4067, 0.4258, 0.4758], ["O", 0.9571, 0.7784, 0.8023], ["O", 0.0973, 0.6148, 0.8759], ["O", 0.4373, 0.1358, 0.8879], ["O", 0.3847, 0.8797, 0.9898], ["O", 0.4462, 0.6908, 0.5437], ["Ga", 0.7329, 0.3397, 0.6611], ["O", 0.3985, 0.8997, 0.4829], ["O", 0.4774, 0.9869, 0.8162], ["Ga", 0.9875, 0.8385, 0.7504], ["O", 0.8718, 0.933, 0.7459], ["O", 0.7832, 0.7203, 0.5143], ["O", 0.095, 0.964, 0.6794], ["Ga", 0.8658, 0.3985, 0.9212], ["O", 0.4916, 0.2314, 0.5346], ["Ga", 0.8914, 0.8286, 0.5283], ["Ga", 0.1425, 0.3638, 0.9113], ["Ga", 0.5082, 0.3355, 0.6063], ["Ti", 0.4468, 0.7135, 0.9026], ["Ti", 0.8909, 0.3118, 0.7253], ["Ga", 0.0356, 0.5678, 0.7467], ["Ga", 0.658, 0.239, 0.7546], ["Ga", 0.9799, 0.2342, 0.6242], ["O", 0.121, 0.2329, 0.585], ["O", 0.0292, 0.3315, 0.5145], ["O", 0.3775, 0.5313, 0.7041], ["O", 0.1862, 0.4206, 0.8586], ["O", 0.8628, 0.4861, 0.5521], ["O", 0.7989, 0.7096, 0.8644], ["Ga", 0.8024, 0.0688, 0.8822], ["O", 0.5274, 0.9415, 0.9131], ["Ga", 0.746, 0.9603, 0.7191]]}, "definitions": "The barrier for holes is the channel's valence edge less the insulator's, and that for electrons is the insulator's conduction edge less the channel's. By our own rule, the glass's valence edge passes over one filled level for every 20 anions, which in oxides usually puts it 0.2 to 0.7 eV under the highest, and with nitrogen can put it further. Its conduction edge passes over up to as many empty levels that are spread over fewer than ten atoms.", "run_times": ["r²SCAN and HSE06 on the channel's crystal in our DFT code (8 atoms): 279 s on 16 vCPUs (AMD EPYC).", "melt, quench and vibrations of the glass with PET-MAD, 6 runs (114 atoms): 1,312 to 3,942 s each on 4 vCPUs (AMD EPYC, Intel Xeon).", "r²SCAN relaxation of the glass in our DFT code, 6 runs (114 atoms): 257 to 960 s each on 16 vCPUs (AMD EPYC, Intel Xeon).", "levels of the glass in our DFT code, once with HSE06 and twice with dielectric-dependent PBE0, 6 runs (114 atoms): 387 to 901 s each on 16 vCPUs (AMD EPYC, Intel Xeon).", "melt and quench of the insulator on the channel with PET-MAD, 10 runs (259 atoms): 632 to 3,123 s each on 16 vCPUs (AMD EPYC, Intel Xeon).", "r²SCAN relaxation of the stack in our DFT code, 10 runs (259 atoms): 286 to 473 s each on 16 vCPUs (AMD EPYC, Intel Xeon)."]}